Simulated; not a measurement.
{"formula": "ZrNBr", "space_group": "R-3m", "property": "point defect", "of": {"defect": "interstitial N"}, "method": {"name": "HSE06 supercell at one k-point, with the atoms held where r²SCAN+rVV10 left them after a search in PBEsol, and corrected for its size", "program": "VASP 6.6.1, with our DFT code for the band gap and the permittivities, and pydefect 0.10.1 for the correction"}, "notes": ["Charges from +1 to −3 were calculated, in a supercell of 48 atoms whose images lie 9.6 Å apart. There, at one mean-value k-point, away from Γ, VASP relaxed 20 defect structures with PBEsol, and then, with r²SCAN+rVV10, the best at each charge that the defect held. A relaxation stops, often at its first step in the second functional, once it is predicted to gain under 4 meV more in the first or 8 meV in the second, and that gain is counted. One that runs out of steps may have up to 50 meV left. The size correction (after Kumagai and Oba) uses a static permittivity of 5.9 to 14.4 by axis.", "VASP then ran HSE06 on six of the defect's structures and on the perfect cell, with the atoms held. Those are the states that were stable in r²SCAN or might become so, and the hybrid hasn't tested any other charge. The valence-band top is the perfect cell's highest level, moved by r²SCAN's step from its k-point to the true top, and the gap of 2.4 eV is HSE06's by our DFT code.", "Only its likeliest places were calculated, so a lower one may have been missed. Only the nearest neighbours are listed, so longer bonds may be left out.", "The remaining notes are on the crystal's structure and ground state.", "The gap in r²SCAN+rVV10 is typically 20 to 30% too narrow, by our tests."], "caution": "Some of these results are doubtful; see the notes after them.", "structure": {"cell": {"a": 3.641, "c": 29.342}, "sites": [["Zr", "6c", 0, 0, 0.1224], ["N", "6c", 0, 0, 0.1961], ["Br", "6c", 0, 0, 0.3884]], "relaxed_in": "r²SCAN+rVV10", "starting_structure": "a calculated one from the Materials Project"}, "values": {"host_band_gap_eV": 2.37, "stable_charges": [1, -1, -3], "transition_levels": [{"charges": "+1/-1", "above_valence_band_eV": 1.02, "below_conduction_band_eV": 1.34}, {"charges": "-1/-3", "above_valence_band_eV": 2.18, "below_conduction_band_eV": 0.18}]}, "ground_state": {"method": "r²SCAN+rVV10", "program": "our DFT code", "energy_above_hull_meV_per_atom": 0, "magnetic_order": "none"}, "notes_on_the_results": {"notes": ["As the Fermi level rises through the gap, the defect's charge goes from +1 to −1, then −3. (+1/−1) lies 1.02 eV above the valence-band top and 1.34 eV below the conduction-band bottom. It takes more than one electron at once (negative U), and there the charge 0 lies 0.11 eV higher. (−1/−3) lies 2.18 eV above the valence-band top and 0.18 eV below the conduction-band bottom. It takes more than one electron at once (negative U), and there the charge −2 lies 0.71 eV higher.", "Counting from the valence-band top, the study from r²SCAN+rVV10's energies, in the same gap, has (+1/−1) at 1.01 eV; (−1/−3) at 2.08 eV.", "At a charge of −3, it has 6 Zr at 2.31 Å and 6 N at 2.46 Å. At a charge of −1, it has 1 N at 1.44 Å. At a charge of +1, it has 1 N at 1.28 Å, and one N atom has moved 0.7 Å away from it.", "At a charge of +1, HSE06 leaves a force of 2.5 eV/Å, net of any in the perfect cell, on an atom, so that state might gain up to some tenths of an eV by relaxing.", "That near the conduction-band bottom, and at so high a charge, (−1/−3) may not lie in the gap at all, given the error of the correction for the cell's size."], "on_the_method": {"known_error": "This sort of defect wasn't checked systematically, but donors' levels deeper than 0.1 eV were 0.3 eV from measured ones on average, and anion vacancies' 0.5 eV."}}, "run_times": {"this_property": ["Our DFT code, r²SCAN single point, 2 runs (6 atoms): 6 s (100 k-points) and 9 s (432 k-points) on 4 vCPUs (AMD EPYC).", "Our DFT code, r²SCAN single point with band energies, 2 runs (6 atoms, 100 k-points): 7 s (bands at 33 k-points) and 8 s (bands at 81 k-points) on 4 vCPUs (AMD EPYC).", "Our DFT code, HSE06 single point with band energies (6 atoms, 100 k-points, bands at 1 k-point): 21 s on 16 vCPUs (AMD EPYC).", "Our DFT code, r²SCAN single point with band energies (6 atoms, 169 k-points, bands at 4 k-points): 6 s on 4 vCPUs (AMD EPYC).", "Our DFT code, r²SCAN DFPT Γ-point phonons, permittivity and Born charges with their ground state (6 atoms, 169 k-points, further k-points of its own for the field's response): 14 s on 16 vCPUs (AMD EPYC).", "pydefect, finite-size charge corrections, 34 runs: 2 to 4 s each on 4 vCPUs (AMD EPYC), summing to 80 s.", "Its runs, timed or not, include those on the perfect crystal, and the semilocal search for the defect's structures."]}}